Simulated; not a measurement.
{"formula": "AgSbSe", "space_group": "Pnma", "property": "effective masses", "method": {"name": "r²SCAN+rVV10 without spin–orbit coupling or phonons, as the bare bands' conductivity masses, averaged over each edge's carriers at 300 K", "program": "The DFT code and BoltzTraP2 26.3.1"}, "notes": ["A carrier's mass is the harmonic mean over directions.", "The distance to the next band is the least at one k-point, among the states within 0.1 eV of the edge.", "Spin–orbit coupling on its heavy atoms can change the masses markedly.", "Coordinates of k are in the reciprocal axes of the conventional cell.", "The remaining notes are on the crystal's structure and ground state.", "The ground state's two gaps alone don't show whether spin–orbit coupling has inverted the bands.", "r²SCAN+rVV10 puts Cu's and Ag's filled d levels too high, so such a compound's gap is typically 0.6 to 1.1 eV too narrow, and can close."], "caution": "Some of these results are doubtful; see the notes after them.", "values": {"electron_mass_mₑ": 0.36, "electron_masses_by_direction_mₑ": {"along b": 0.2, "along c": 0.42, "along a": 1.0}, "electron_density_of_states_mass_mₑ": 0.78, "effective_density_of_conduction_states_at_300_K_per_cm3": 1.7e+19, "conduction_bottom_at": "near k = (0, 0, 0.36)", "distance_to_the_next_conduction_band_eV": 0.0, "hole_mass_mₑ": 0.28, "hole_masses_by_direction_mₑ": {"along b": 0.13, "along c": 0.53, "along a": 0.92}, "hole_density_of_states_mass_mₑ": 0.4, "effective_density_of_valence_states_at_300_K_per_cm3": 6.3e+18, "valence_top_at": "Γ", "distance_to_the_next_valence_band_eV": 0.05}, "structure": {"cell": {"a": 12.704, "b": 4.295, "c": 6.351}, "sites": [["Ag", "4c", 0.1727, 0.25, 0.0499], ["Sb", "4c", 0.0175, 0.25, 0.3522], ["Se", "4c", 0.3332, 0.25, 0.3134]], "relaxed_in": "r²SCAN+rVV10", "starting_structure": "a calculated one from the Alexandria database"}, "ground_state": {"method": "r²SCAN+rVV10", "program": "dft", "energy_above_hull_meV_per_atom": 70, "magnetic_order": "none"}, "notes_on_the_results": {"notes": ["The gap of these bands, 0.14 eV, is well under HSE06's with spin–orbit coupling, 0.48, so a light band's mass is probably too light."], "on_the_method": {"known_error": "These bands' gap is far from HSE06's, which our tests don't cover, and a light band's mass can then be off by a factor of two or more."}}, "run_times": {"this_property": ["r²SCAN+rVV10 single point with band energies, 6 runs (12 atoms, 64 k-points): from 21 s (bands at 42 k-points) to 33 s (bands at 320 k-points) on 16 vCPUs (Intel Xeon), summing to 2.7 min.", "r²SCAN+rVV10 single point with band energies (12 atoms, 64 k-points, bands at 1 k-point): 10 s on 4 vCPUs (AMD EPYC).", "BoltzTraP2, band interpolation and Boltzmann transport (12 atoms, 5 bands, 633 irreducible k-points): 15 s on 4 vCPUs (AMD EPYC).", "Together these used 45 vCPU-minutes."]}}